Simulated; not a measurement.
{"formula": "Cu2MgSiS4", "space_group": "Pmn2_1", "property": "relaxed structure and ground state", "method": {"name": "LDA", "program": "dft", "in_general": "The crystal is relaxed with density functional theory in a plane-wave PAW code, using LDA, the local density approximation, with spin. DFT starts from a learned potential's guess (PET-MAD or PET-OMat) where that lies near the starting structure, and from the starting structure too where the guess goes far. A few collinear magnetic orders are tried wherever a moment survives, and the relaxation keeps the starting symmetry unless such an order lowers it. All this is at 0 K, for perfectly ordered crystals, without zero-point energy, spin–orbit coupling, a Hubbard U or long-range dispersion forces.", "caveats": ["Its PAW files were made for PBE, and in tests two programs' LDA formation energies typically differed by 0.01 eV per atom, and by 0.02 in oxides."]}, "structure": {"cell": {"a": 7.446, "b": 6.28, "c": 6.074}, "sites": [["Cu", "4b", 0.2481, 0.1773, 0], ["Mg", "2a", 0, 0.3428, 0.4907], ["Si", "2a", 0, 0.6785, 0.9924], ["S", "2a", 0, 0.3531, 0.8918], ["S", "2a", 0, 0.6992, 0.3436], ["S", "4b", 0.2296, 0.8415, 0.8666]], "relaxed_in": "LDA", "starting_structure": "a measured one from the Crystallography Open Database", "before_relaxation": {"space_group": "Pmn2_1", "cell": {"a": 7.563, "b": 6.448, "c": 6.179}, "sites": [["Cu", "4b", 0.2474, 0.1775, 0], ["Mg", "2a", 0, 0.3456, 0.4927], ["Si", "2a", 0, 0.6773, 0.9934], ["S", "2a", 0, 0.3632, 0.8857], ["S", "2a", 0, 0.6917, 0.3361], ["S", "4b", 0.2286, 0.8357, 0.8725]]}}, "values": {"volume_Å3_per_atom": 17.75, "density_g_per_cm3": 3.6, "formation_energy_eV_per_atom": -0.778, "band_gap_eV": 1.83, "least_direct_gap_eV": 1.83, "magnetic_order": "none"}, "measured": ["Measured at an unlisted temperature: a = 7.563 Å, b = 6.448 Å and c = 6.179 Å (Liu et al., Journal of Solid State Chemistry, 2013; COD 1562593). The relaxed volume is 5.7% smaller. In the measured cell, the relaxed fractional coordinates put every atom within 0.08 Å of its measured place."], "notes_on_the_results": {"notes": ["Relaxed Cu₂MgSiS₄: space group Pmn2_1, 16 atoms in the primitive cell, 17.75 Å³ per atom, 3.60 g/cm³", "Neighbours: Cu has 4 S (2 at 2.24, 1 at 2.25 and 1 at 2.26 Å) [CuS₄ tetrahedron, angles 103 to 113°]. Mg has 4 S (1 at 2.41 and 3 at 2.44 Å) [MgS₄ tetrahedron]. Si has 4 S (3 at 2.13 and 1 at 2.14 Å) [SiS₄ tetrahedron]. S1 has 1 Si at 2.13 Å, 2 Cu at 2.25 Å and 1 Mg at 2.44 Å. S2 has 1 Si at 2.14 Å, 2 Cu at 2.24 Å and 1 Mg at 2.41 Å. S3 has 1 Si at 2.13 Å, 2 Cu at 2.24 and 2.26 Å and 1 Mg at 2.44 Å. The shortest Cu–Mg distance is 3.55 Å, Cu–Si 3.64 Å, Mg–Si 3.69 Å and Cu–Cu 3.69 Å.", "Formation energy: −0.778 eV per atom, from fcc Cu (space group Fm-3m), hcp Mg (space group P6_3/mmc), Si (space group Fd-3m) and orthorhombic S₈ (space group Fddd).", "Magnetism: no moments survive from a start with parallel spins.", "Band gap (LDA): 1.83 eV, direct, at Γ."]}, "run_times": {"this_calculation": ["LDA single point, 2 runs (16 atoms): 13 s (36 k-points, spin-polarised) and 15 s (150 k-points) on 4 vCPUs (AMD EPYC).", "LDA relaxation (16 atoms, 36 k-points, 6 steps): 23 s on 4 vCPUs (Intel Xeon).", "LDA single point with band energies, 2 runs (16 atoms, 36 k-points): 7 s (bands at 4 k-points) and 19 s (bands at 72 k-points) on 4 vCPUs (AMD EPYC).", "Together these used 5.1 vCPU-minutes."]}}